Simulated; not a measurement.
{"formula": "CsTl2NpBr8", "space_group": "P2/m", "property": "magnetic ground state among collinear orders", "method": {"name": "r²SCAN+U (U = 1 eV on Np)", "program": "dft", "known_error": "Our tests don't give its error for the magnetic order of a compound of Np or Pu, and it can choose the wrong order, or give one to a crystal that really has none."}, "notes": ["The moments are spins alone, and a site's is that within a sphere whose radius is about 0.4 of its atom's shortest bond.", "A label such as Br1 counts that element's sites, in the structure's order.", "The values with spin–orbit coupling rest on a further run, with no atom moved and the spins started along c. All the others leave it out. A small change in an actinide's spin doesn't show that the coupling matters little.", "The polarisation is averaged over about 0.1 eV.", "The moments on neptunium are the spins alone, without the orbital moment, which opposes the spin and is usually as large or larger. The real moments on neptunium, and their order, may be quite different, or they may vanish."], "caution": "Some of these results are doubtful; see the notes after them.", "structure": {"cell": {"a": 7.021, "b": 9.893, "c": 7.151, "beta": 91.96}, "sites": [["Cs", "1a", 0, 0, 0], ["Tl", "2l", 0.5, 0.242, 0.5], ["Np", "1b", 0, 0.5, 0], ["Br", "2m", 0.4379, 0, 0.2544], ["Br", "2n", 0.3316, 0.5, 0.2266], ["Br", "4o", 0.1419, 0.3025, 0.7678]], "relaxed_in": "r²SCAN+U (U = 1 eV on Np)", "starting_structure": "a calculated one from the Alexandria database"}, "values": {"magnetic_order": "ferromagnetic", "kind_of_order_is_decided_in_this_method": false, "net_moment_μB_per_formula_unit": 2.02, "magnetisation_T": 0.047, "site_moments_μB": {"Tl": -0.11, "Np": 2.97, "Br1": -0.19, "Br2": -0.09, "Br3": -0.05}, "with_spin_orbit": {"sizes_of_spin_moments_μB": {"Np": 2.82, "Br": {"from": 0.05, "to": 0.17}}, "net_spin_moment_μB_per_formula_unit": 1.95}, "without_it_on_the_same_k_points": {"sizes_of_spin_moments_μB": {"Np": 2.98, "Br": {"from": 0.05, "to": 0.19}}, "net_spin_moment_μB_per_formula_unit": 2.0}, "list_of_orders": [{"order": "spins opposed in all of the Np–Np pairs at 6.98 Å, none at 7.22 Å and all at 9.86 Å", "energy_meV_per_magnetic_atom": -154}, {"order": "spins opposed in all of the Np–Np pairs at 6.98 Å, all at 7.22 Å and none at 9.86 Å", "energy_meV_per_magnetic_atom": -2.2}, {"order": "parallel spins", "energy_meV_per_magnetic_atom": 0}, {"order": "spins opposed in none of the Np–Np pairs at 6.98 Å, none at 7.22 Å and all at 9.86 Å", "energy_meV_per_magnetic_atom": 3.1}]}, "ground_state": {"method": "r²SCAN+U", "program": "dft", "energy_above_hull_meV_per_atom": 126}, "notes_on_the_results": {"notes": ["By their coarse meshes of k-points, the list's energies can be several meV off.", "The magnetic order is undecided, since the lowest states are too close to rank with confidence. One of them has opposed spins and no net moment, and the values are for another.", "This is the lowest state found from 13 collinear starts. The list's distances and energies, per Np, are from rougher runs with fewer k-points, on the structure relaxed from parallel spins. With the two compared states relaxed and with the full k-points, the best other state lies 2.9 meV per Np higher. The list leaves out further states, from +34 up.", "The rougher runs and the final ones disagree by far more than their k-points explain, so they probably reached different fillings of the orbitals. So the differences from parallel spins in the list aren't couplings of the spins, and the order is in doubt.", "The electrons with a U may settle in several states, and this is the lowest that a search found in this cell.", "The minority spin has a gap of 2.25 eV, with the Fermi level within 0.05 eV of its lower edge.", "The crystal comes out as a metal with its U, which suits insulators: a U favours moments, and an order of charges or orbitals that would open a gap can be missed.", "Spin–orbit coupling takes the ground state's density of states at the Fermi level from 0.17 to 0.23 per eV per atom."]}}